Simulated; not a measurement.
{"formula": "BaSrZnWO6", "space_group": "F-43m", "property": "band gap", "method": {"name": "HSE06, without phonons or spin–orbit coupling, but for the values that name the coupling", "program": "dft"}, "notes": ["The change that spin–orbit coupling makes to the gap is from HSE06 made self-consistent with it."], "structure": {"cell": {"a": 8.039}, "sites": [["Ba", "4a", 0, 0, 0], ["Sr", "4b", 0.5, 0.5, 0.5], ["Zn", "4c", 0.25, 0.25, 0.25], ["W", "4d", 0.75, 0.75, 0.75], ["O", "24g", 0.5111, 0.25, 0.25]], "relaxed_in": "r²SCAN", "starting_structure": "a calculated one from the Materials Project"}, "values": {"band_gap_eV": 4.52, "gap_type": "indirect", "valence_top_at": "Γ", "conduction_bottom_at": "X", "least_direct_gap_eV": 4.58, "least_direct_gap_at": "X", "band_gap_with_spin_orbit_eV": 4.43, "least_direct_gap_with_spin_orbit_eV": 4.57}, "measured": ["Measured on BaSrZnWO6 (Fm-3m): band gap 3.5 eV (powder, 295 K, diffuse reflectance)."], "ground_state": {"method": "r²SCAN", "program": "dft", "energy_above_hull_meV_per_atom": 13, "band_gap_eV": 3.38, "band_gap_with_spin_orbit_eV": 3.28, "magnetic_order": "none"}, "notes_on_the_results": {"on_the_method": {"known_error": "In our tests on 35 oxides of early transition metals to which it gave over 4 eV, HSE06's gap was always wider than the measured one, mostly an edge of absorption, by 1.0 eV on average."}}, "run_times": {"this_property": ["HSE06 single point with band energies, 2 runs (10 atoms): 8 s (3×3×3 k-mesh, bands at 2 k-points) and 13 s (4×4×4 k-mesh, bands at 1 k-point) on 16 vCPUs (AMD EPYC).", "HSE06+SOC single point with band energies (10 atoms, 3×3×3 k-mesh, bands at 2 k-points): 41 s on 16 vCPUs (AMD EPYC).", "Together these used 17 vCPU-minutes."]}}